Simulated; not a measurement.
{"formula": "LaIrSi", "space_group": "P4/nmm", "property": "spin–orbit splittings at the band edges", "method": {"name": "r²SCAN with spin–orbit coupling", "program": "dft", "known_error": "In our tests on 11 semiconductors with no atom heavier than tellurium, r²SCAN's split-off energies were typically 5% under the measured ones (in Carrier and Wei, arXiv:cond-mat/0403409), while its gaps are usually too narrow, and its spin splittings have had only one test against measurement (Sakano et al., arXiv:1205.3005)."}, "notes": ["The bands, and so the gap, were made self-consistent with spin–orbit coupling, with no atom moved.", "The crystal has an inversion, which with time reversal keeps every level twofold, so no band's spins are split.", "Coordinates of k are in the reciprocal axes of the conventional cell.", "The remaining notes are on the crystal's structure and ground state.", "In an intermetallic compound, boride, carbide or silicide of a transition metal, the gap in r²SCAN can be too wide as well as too narrow."], "caution": "The crystal's structure or ground state is in some doubt; see the notes after the results.", "values": {"r²SCAN_gap_without_the_coupling_eV": 0.17, "r²SCAN_gap_with_the_coupling_eV": 0.22, "valence_top_at": "near k = (0.19, 0, 0.5)", "conduction_bottom_at": "near k = (0.44, 0.17, 0.49)", "valence_spin_splitting_meV": 0, "valence_spin_splitting_coefficient_α_eV_Å": 0, "conduction_spin_splitting_meV": 0, "conduction_spin_splitting_coefficient_α_eV_Å": 0}, "measured": ["Measured on LaSiIr (P213): band gap 0 eV (a metal, no gap).", "Measured on LaIrSi (LaIrSi (ZrOS) type, P213): band gap 0 eV (a metal, no gap)."], "structure": {"origin_choice": 2, "cell": {"a": 4.091, "c": 7.919}, "sites": [["La", "2c", 0.25, 0.25, 0.3108], ["Ir", "2a", 0.75, 0.25, 0], ["Si", "2c", 0.25, 0.25, 0.8335]], "relaxed_in": "r²SCAN", "starting_structure": "a calculated one from the Alexandria database"}, "ground_state": {"method": "r²SCAN", "program": "dft", "energy_above_hull_meV_per_atom": 81, "magnetic_order": "none"}, "notes_on_the_results": {"notes": ["Without the coupling, neither edge is a threefold level that lies clear of the other bands, so no split-off energy is given.", "The remaining notes are on the crystal's structure and ground state.", "The crystal lies 81 meV per atom above another structure of this formula, a measured one (COD 2107015) in space group P2_13."]}, "run_times": {"this_property": ["r²SCAN+SOC single point with band energies (6 atoms, 128 k-points, with a search for the band edges over many further k-points): 7 s on 16 vCPUs (Intel Xeon)."]}}